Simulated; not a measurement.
{"material": "amorphous Mg₀.₆Al₀.₄O₁.₂ on 4H-SiC", "family": "amorphous insulators on GaN and silicon carbide", "design": {"channel": "4H-SiC", "host": "Mg", "guest": "Al", "share": 0.4, "nitrogen": 0}, "what": "one cell of amorphous Mg₀.₆Al₀.₄O₁.₂", "formula": "Al24Mg36O72", "method": "Quenched from the melt with the learned potential PET-MAD, which also gave the vibrations, and relaxed with its cell in r²SCAN (our DFT code). The gap with vibrations is from one snapshot, so its difference from the gap at rest is noisy. A gap is at Γ. It passes over one filled level for every 20 anions, and up to as many empty ones that are spread over fewer than ten atoms. The optical permittivity is from r²SCAN in VASP.", "check_against_measurements": {"summary": "Barriers for holes were compared with 18 photoemission values from three groups, mostly of simple oxides on GaN. A change of insulator within one group's values was 0.63 eV off, against 1.03 eV for predicting no change, but among the metal oxides alone it was hardly better than predicting no change. Barriers for electrons failed the same check (1.6 eV off, no better than no change), and oxynitrides, the interface's own dipole and the other properties are unchecked.", "properties": {"barrier for holes": {"bar": "missed, with an error in a change of 0.63 eV, where 0.5 was allowed and predicting no change gives 1.03", "least_change_taken_as_resolved": "0.65 eV"}}, "failed": {"barrier for electrons": "an error in a change of 1.63 eV, against a bar of 0.50 and 1.60 for predicting no change"}}, "known_limit": "Against 12 measured cases on GaN and SiC, ten of this method's conduction edges were within about 0.8 eV, as often high as low. MgO's was about 3 eV too low, and that of an oxide of Al and Ti 1.5 eV too high. So a change in the barrier for electrons between insulators was no better than predicting none.", "caveats": ["By our own rule, a cell is partly crystallised if its cations' strongest Bragg peak is over half a perfect crystal's. Glassy ones have 0.15 to 0.4 of it, and some lie between.", "The hybrid's gaps of these glasses can miss those of real films by about 2 eV either way. Silica's is 9.9 eV against a measured 8.9 (Afanas'ev and Stesmans, 2000), and MgO's barriers on GaN are 2.3 eV for holes and 0.1 for electrons, against a measured 1.2 and 2.8 (Supardan and colleagues, 2019)."], "quench_ps": 13.8, "partly_crystallised": false, "density_g_cm3": 2.903, "optical_permittivity_zz": 2.746, "gap_ev": {"r2scan": 3.903, "hse06": 4.914, "dielectric_dependent_pbe0": 6.757, "dielectric_dependent_pbe0_with_vibrations": 6.527}, "cations": {"Al": {"anions_around": 4.125, "median_bond_angstrom": 1.777}, "Mg": {"anions_around": 4.611, "median_bond_angstrom": 2.027}}, "largest_force_left_ev_angstrom": 0.041, "structure_from_learned_potential": {"lattice_angstrom": [[11.555, 0.0, 0.0], [0.0, 11.555, 0.0], [0.0, 0.0, 11.555]], "sites_fractional": [["O", 0.8645, 0.6729, 0.1543], ["Al", 0.8692, 0.6956, 0.4376], ["Al", 0.7116, 0.0537, 0.6841], ["Mg", 0.2508, 0.8443, 0.6208], ["O", 0.2197, 0.2122, 0.2585], ["O", 0.602, 0.2392, 0.1569], ["O", 0.8761, 0.5345, 0.7439], ["O", 0.2873, 0.8481, 0.1692], ["Al", 0.9381, 0.0235, 0.8143], ["O", 0.7383, 0.242, 0.3567], ["Mg", 0.9024, 0.0674, 0.0842], ["O", 0.0751, 0.5136, 0.2376], ["O", 0.1145, 0.7148, 0.6807], ["Mg", 0.4654, 0.8549, 0.1128], ["O", 0.9442, 0.8785, 0.767], ["O", 0.2091, 0.6019, 0.069], ["Mg", 0.6287, 0.9776, 0.8884], ["Mg", 0.3598, 0.8757, 0.8461], ["Al", 0.9851, 0.5394, 0.8582], ["O", 0.3417, 0.0009, 0.5936], ["O", 0.9242, 0.497, 0.9926], ["O", 0.5926, 0.5545, 0.3272], ["Mg", 0.1021, 0.8574, 0.4035], ["O", 0.3884, 0.4316, 0.1857], ["O", 0.7139, 0.0241, 0.0437], ["Al", 0.6989, 0.3535, 0.1046], ["O", 0.09, 0.3508, 0.6008], ["O", 0.699, 0.6599, 0.898], ["Al", 0.4967, 0.6743, 0.654], ["Mg", 0.4828, 0.4816, 0.4486], ["Al", 0.1334, 0.2022, 0.1331], ["Mg", 0.2178, 0.0903, 0.6669], ["O", 0.6425, 0.7139, 0.6363], ["Mg", 0.3523, 0.0964, 0.4545], ["Mg", 0.468, 0.59, 0.2101], ["O", 0.3674, 0.2447, 0.9959], ["Al", 0.6141, 0.1741, 0.2982], ["Mg", 0.7155, 0.8431, 0.5413], ["O", 0.611, 0.9545, 0.7232], ["Al", 0.3582, 0.0993, 0.0309], ["O", 0.4012, 0.788, 0.6995], ["O", 0.8062, 0.26, 0.0434], ["Mg", 0.0609, 0.2749, 0.7535], ["Al", 0.3355, 0.7937, 0.3186], ["Mg", 0.518, 0.9523, 0.3423], ["O", 0.8726, 0.741, 0.5849], ["O", 0.11, 0.2991, 0.0237], ["Mg", 0.7779, 0.6766, 0.7249], ["O", 0.2543, 0.7743, 0.9363], ["Al", 0.997, 0.8046, 0.6451], ["O", 0.9632, 0.151, 0.4743], ["O", 0.3542, 0.0395, 0.8935], ["O", 0.0465, 0.9151, 0.5503], ["Mg", 0.75, 0.6015, 0.2575], ["O", 0.2105, 0.2064, 0.8005], ["Al", 0.9415, 0.7954, 0.2066], ["Mg", 0.7791, 0.1803, 0.5036], ["Al", 0.593, 0.7322, 0.9856], ["Mg", 0.425, 0.1886, 0.8367], ["Mg", 0.4833, 0.9201, 0.6227], ["O", 0.9918, 0.1753, 0.1909], ["Mg", 0.6236, 0.5034, 0.8612], ["O", 0.19, 0.9352, 0.7692], ["O", 0.8076, 0.0091, 0.5712], ["O", 0.0107, 0.1054, 0.7009], ["O", 0.1006, 0.4534, 0.814], ["O", 0.2847, 0.4592, 0.6461], ["O", 0.8474, 0.3296, 0.5784], ["O", 0.651, 0.8026, 0.1108], ["Al", 0.834, 0.3905, 0.7179], ["Mg", 0.7448, 0.2282, 0.8787], ["O", 0.6497, 0.0247, 0.2668], ["O", 0.3209, 0.6397, 0.2925], ["Mg", 0.03, 0.5932, 0.101], ["O", 0.1153, 0.9902, 0.3063], ["Al", 0.5946, 0.1193, 0.0619], ["O", 0.3514, 0.4553, 0.8975], ["O", 0.3495, 0.9741, 0.3316], ["O", 0.4767, 0.6518, 0.0463], ["O", 0.7676, 0.4246, 0.2192], ["O", 0.9914, 0.3477, 0.3736], ["O", 0.9894, 0.6841, 0.9031], ["O", 0.4848, 0.7943, 0.2784], ["O", 0.6572, 0.1793, 0.6235], ["O", 0.9039, 0.302, 0.8204], ["Mg", 0.7187, 0.4215, 0.3982], ["O", 0.5161, 0.8535, 0.9347], ["Mg", 0.8803, 0.2921, 0.2527], ["O", 0.4713, 0.0362, 0.1081], ["Mg", 0.3333, 0.6148, 0.9541], ["Al", 0.2403, 0.9921, 0.2258], ["Mg", 0.2222, 0.3449, 0.9115], ["O", 0.8673, 0.5476, 0.3997], ["O", 0.8681, 0.925, 0.1801], ["O", 0.5839, 0.1524, 0.9122], ["Al", 0.3932, 0.4462, 0.7498], ["O", 0.2346, 0.1988, 0.52], ["O", 0.9743, 0.765, 0.3534], ["O", 0.217, 0.0689, 0.0873], ["O", 0.1118, 0.5499, 0.4817], ["O", 0.7367, 0.7454, 0.3885], ["Mg", 0.5687, 0.7167, 0.4119], ["Al", 0.7184, 0.9279, 0.1648], ["Al", 0.2403, 0.3507, 0.5408], ["O", 0.6892, 0.3725, 0.7642], ["Mg", 0.2736, 0.6087, 0.456], ["O", 0.2492, 0.7873, 0.4489], ["Al", 0.2028, 0.7546, 0.0793], ["Al", 0.5967, 0.3166, 0.6492], ["Al", 0.9613, 0.0366, 0.5743], ["O", 0.6096, 0.423, 0.0065], ["O", 0.0038, 0.0526, 0.9457], ["O", 0.4981, 0.5568, 0.754], ["Mg", 0.1063, 0.7947, 0.8408], ["Al", 0.9803, 0.3003, 0.514], ["Mg", 0.2396, 0.5151, 0.211], ["O", 0.4623, 0.3109, 0.7229], ["Mg", 0.4455, 0.3867, 0.0357], ["O", 0.4447, 0.6321, 0.5152], ["Mg", 0.8418, 0.6549, 0.9913], ["Mg", 0.1726, 0.0567, 0.8938], ["Mg", 0.3613, 0.3008, 0.2962], ["O", 0.3248, 0.4105, 0.4254], ["Al", 0.0172, 0.5017, 0.3726], ["Mg", 0.9494, 0.3319, 0.9856], ["O", 0.6042, 0.3971, 0.5237], ["O", 0.4777, 0.1808, 0.3632], ["Mg", 0.1249, 0.5329, 0.6538], ["Mg", 0.0826, 0.1512, 0.3481], ["O", 0.7913, 0.0719, 0.8125], ["O", 0.5642, 0.8862, 0.4842], ["O", 0.0641, 0.7773, 0.1231]]}, "structure_after_r2scan": {"lattice_angstrom": [[11.401, -0.057, 0.107], [-0.057, 11.174, -0.167], [0.107, -0.167, 12.011]], "sites_fractional": [["O", 0.8628, 0.6725, 0.1654], ["Al", 0.8747, 0.6921, 0.4354], ["Al", 0.6934, 0.0575, 0.6792], ["Mg", 0.2447, 0.8383, 0.6192], ["O", 0.2312, 0.1924, 0.2397], ["O", 0.6076, 0.2462, 0.1592], ["O", 0.874, 0.5439, 0.7574], ["O", 0.2878, 0.8545, 0.1697], ["Al", 0.9243, 0.0128, 0.8104], ["O", 0.744, 0.2488, 0.3612], ["Mg", 0.8929, 0.075, 0.0764], ["O", 0.0788, 0.4983, 0.2431], ["O", 0.1163, 0.7046, 0.6794], ["Mg", 0.4661, 0.859, 0.1215], ["O", 0.9139, 0.8632, 0.7549], ["O", 0.2071, 0.6004, 0.0723], ["Mg", 0.6262, 0.9845, 0.8857], ["Mg", 0.3728, 0.8653, 0.8476], ["Al", 0.9843, 0.5451, 0.865], ["O", 0.3189, 0.0115, 0.5894], ["O", 0.929, 0.5012, 0.9967], ["O", 0.587, 0.5595, 0.3163], ["Mg", 0.1045, 0.8665, 0.4068], ["O", 0.3877, 0.4254, 0.1751], ["O", 0.7107, 0.0224, 0.047], ["Al", 0.7095, 0.3547, 0.0961], ["O", 0.0877, 0.3443, 0.6111], ["O", 0.7051, 0.6641, 0.908], ["Al", 0.5055, 0.6806, 0.6555], ["Mg", 0.5024, 0.4843, 0.4444], ["Al", 0.1315, 0.1988, 0.1266], ["Mg", 0.1935, 0.0748, 0.6843], ["O", 0.6482, 0.7428, 0.6671], ["Mg", 0.3354, 0.1063, 0.4553], ["Mg", 0.4686, 0.586, 0.2051], ["O", 0.3649, 0.2432, 0.9853], ["Al", 0.6171, 0.1885, 0.2954], ["Mg", 0.715, 0.8309, 0.5425], ["O", 0.5583, 0.0154, 0.7352], ["Al", 0.353, 0.0961, 0.0215], ["O", 0.3979, 0.7929, 0.6943], ["O", 0.8087, 0.25, 0.0315], ["Mg", 0.0605, 0.2796, 0.758], ["Al", 0.3322, 0.8052, 0.3157], ["Mg", 0.5153, 0.9709, 0.3531], ["O", 0.8789, 0.7256, 0.5777], ["O", 0.112, 0.2992, 0.0239], ["Mg", 0.7912, 0.7053, 0.748], ["O", 0.2565, 0.7717, 0.9385], ["Al", 0.9968, 0.7932, 0.6453], ["O", 0.9504, 0.1366, 0.4815], ["O", 0.3499, 0.0302, 0.8901], ["O", 0.0492, 0.9085, 0.5572], ["Mg", 0.7515, 0.5852, 0.2628], ["O", 0.1974, 0.1969, 0.8055], ["Al", 0.9424, 0.802, 0.2128], ["Mg", 0.7697, 0.132, 0.4738], ["Al", 0.5939, 0.7322, 0.9912], ["Mg", 0.4447, 0.164, 0.8235], ["Mg", 0.4684, 0.9359, 0.619], ["O", 0.9905, 0.1791, 0.1875], ["Mg", 0.6274, 0.5064, 0.8574], ["O", 0.1728, 0.9266, 0.7707], ["O", 0.7961, 0.9903, 0.5774], ["O", 0.9997, 0.0974, 0.7021], ["O", 0.1026, 0.4583, 0.8181], ["O", 0.2908, 0.4562, 0.6399], ["O", 0.8525, 0.3511, 0.5814], ["O", 0.6452, 0.8032, 0.115], ["Al", 0.8362, 0.3961, 0.7222], ["Mg", 0.7421, 0.2325, 0.8774], ["O", 0.6526, 0.0323, 0.2705], ["O", 0.3232, 0.6445, 0.2881], ["Mg", 0.0271, 0.5851, 0.1167], ["O", 0.1117, 0.994, 0.306], ["Al", 0.5929, 0.1231, 0.0644], ["O", 0.3575, 0.4532, 0.8877], ["O", 0.3419, 0.9806, 0.3349], ["O", 0.4738, 0.6499, 0.0478], ["O", 0.7856, 0.4233, 0.2028], ["O", 0.9953, 0.3304, 0.3847], ["O", 0.9851, 0.6964, 0.9041], ["O", 0.4856, 0.8102, 0.2825], ["O", 0.6669, 0.1813, 0.6009], ["O", 0.9023, 0.3052, 0.8207], ["Mg", 0.7599, 0.4087, 0.4546], ["O", 0.5226, 0.8518, 0.9327], ["Mg", 0.8847, 0.2976, 0.2571], ["O", 0.4639, 0.0417, 0.1053], ["Mg", 0.3316, 0.6087, 0.959], ["Al", 0.2397, 0.0118, 0.2263], ["Mg", 0.2308, 0.3332, 0.9128], ["O", 0.8808, 0.5375, 0.402], ["O", 0.8669, 0.9312, 0.1812], ["O", 0.5853, 0.1594, 0.9241], ["Al", 0.3959, 0.4413, 0.7428], ["O", 0.2114, 0.222, 0.469], ["O", 0.9762, 0.7693, 0.3532], ["O", 0.2076, 0.0605, 0.0746], ["O", 0.1376, 0.5153, 0.4799], ["O", 0.7368, 0.7362, 0.3985], ["Mg", 0.5655, 0.7234, 0.3982], ["Al", 0.7166, 0.9314, 0.1661], ["Al", 0.2302, 0.3742, 0.5179], ["O", 0.6892, 0.3669, 0.7628], ["Mg", 0.2926, 0.6082, 0.4479], ["O", 0.25, 0.7869, 0.4479], ["Al", 0.202, 0.7594, 0.0792], ["Al", 0.6013, 0.3167, 0.6457], ["Al", 0.951, 0.0254, 0.5807], ["O", 0.6207, 0.422, 0.9994], ["O", 0.9879, 0.0443, 0.9375], ["O", 0.5042, 0.5569, 0.7467], ["Mg", 0.116, 0.7811, 0.8398], ["Al", 0.9803, 0.2886, 0.5244], ["Mg", 0.2427, 0.5157, 0.2055], ["O", 0.4654, 0.2998, 0.7177], ["Mg", 0.4521, 0.3837, 0.0275], ["O", 0.4633, 0.641, 0.5157], ["Mg", 0.845, 0.6629, 0.0046], ["Mg", 0.163, 0.0481, 0.8998], ["Mg", 0.364, 0.301, 0.292], ["O", 0.3426, 0.422, 0.4175], ["Al", 0.0301, 0.4861, 0.377], ["Mg", 0.9525, 0.3309, 0.9826], ["O", 0.6133, 0.4119, 0.5355], ["O", 0.4802, 0.1836, 0.3634], ["Mg", 0.1298, 0.5237, 0.6631], ["Mg", 0.0879, 0.1632, 0.3511], ["O", 0.7748, 0.0636, 0.8045], ["O", 0.5679, 0.903, 0.4906], ["O", 0.0621, 0.776, 0.1267]]}, "run_times": ["r²SCAN and HSE06 on the channel's crystal in our DFT code (8 atoms): 8 s on 16 vCPUs (Intel Xeon).", "melt, quench and vibrations of the glass with PET-MAD, 6 runs (132 atoms): 1,480 to 3,333 s each on 4 vCPUs (AMD EPYC, Intel Xeon).", "r²SCAN relaxation of the glass in our DFT code, 6 runs (132 atoms): 103 to 296 s each on 16 vCPUs (AMD EPYC).", "levels of the glass in our DFT code, once with HSE06 and twice with dielectric-dependent PBE0, 6 runs (132 atoms): 271 to 443 s each on 16 vCPUs (AMD EPYC).", "melt and quench of the insulator on the channel with PET-MAD, 10 runs (301 atoms): 919 to 1,281 s each on 16 vCPUs (AMD EPYC, Intel Xeon).", "r²SCAN relaxation of the stack in our DFT code, 10 runs (397 atoms): 138 to 260 s each on 16 vCPUs (AMD EPYC, Intel Xeon)."]}